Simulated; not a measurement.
{"formula": "Sr2ZnO2BrCl", "space_group": "I4mm", "property": "electric field gradients and quadrupole couplings", "method": {"name": "r²SCAN", "program": "dft", "known_error": "In our tests on 74 crystals, 83 quadrupole couplings of various elements lay typically 10% from the measured ones, and within 25% four times in five, though small ones can be far off."}, "notes": ["The gradients are for atoms at rest. Vzz is the tensor's principal value of largest size. A coupling is the size of eQVzz/h, for the isotope's tabulated quadrupole moment Q (Stone, IAEA, INDC(NDS)-0833, 2021). A site's number counts its element's sites in the structure's order.", "The remaining notes are on the crystal's structure and ground state.", "The gap of an oxide of Zn, Cd, In or tetravalent Sn in r²SCAN is often half the real one."], "structure": {"cell": {"a": 4.072, "c": 16.176}, "sites": [["Sr", "2a", 0, 0, 0], ["Sr", "2a", 0, 0, 0.2016], ["Zn", "2a", 0, 0, 0.6013], ["O", "4b", 0, 0.5, 0.0989], ["Br", "2a", 0, 0, 0.4136], ["Cl", "2a", 0, 0, 0.7686]], "relaxed_in": "r²SCAN", "starting_structure": "a calculated one from the Open Quantum Materials Database"}, "values": {"sites": {"Sr1": {"Vzz_1e21_V_per_m2": 1.78, "asymmetry": 0.0, "isotope": "87Sr", "quadrupole_coupling_size_MHz": 13.2, "highest_NQR_line_MHz": 2.19}, "Sr2": {"Vzz_1e21_V_per_m2": 1.11, "asymmetry": 0.0, "isotope": "87Sr", "quadrupole_coupling_size_MHz": 8.22, "highest_NQR_line_MHz": 1.37}, "Zn": {"Vzz_1e21_V_per_m2": 14.5, "asymmetry": 0.0, "isotope": "67Zn", "quadrupole_coupling_size_MHz": 42.9, "highest_NQR_line_MHz": 12.9}, "O": {"Vzz_1e21_V_per_m2": 5.81, "asymmetry": 0.49, "isotope": "17O", "quadrupole_coupling_size_MHz": 3.6, "highest_NQR_line_MHz": 1.03}, "Br": {"Vzz_1e21_V_per_m2": 3.36, "asymmetry": 0.0, "isotope": "79Br", "quadrupole_coupling_size_MHz": 25.1, "highest_NQR_line_MHz": 12.5}, "Cl": {"Vzz_1e21_V_per_m2": 0.51, "asymmetry": 0.0, "Vzz_axis": "along c (towards a neighbouring Zn)", "isotope": "35Cl", "quadrupole_coupling_size_MHz": 1.0, "highest_NQR_line_MHz": 0.5}}}, "ground_state": {"method": "r²SCAN", "program": "dft", "energy_above_hull_meV_per_atom": 15, "magnetic_order": "none"}, "notes_on_the_results": {"notes": ["By Löwdin's projections, Cl's p orbital along the axis of Vzz holds 1.84 electrons, and the two across it 1.82 each on average. These counts move charge from anions to cations, so they compare only between sites with like neighbours, and to about 0.03 electron. In our tests an imbalance of under 0.2 electron followed the gradient poorly."]}, "run_times": {"this_property": ["r²SCAN single point with electric field gradients (7 atoms, 400 k-points): 25 s on 4 vCPUs (Intel Xeon).", "r²SCAN single point (7 atoms, 400 k-points): 26 s on 4 vCPUs (Intel Xeon).", "Together these used 3.4 vCPU-minutes."]}}